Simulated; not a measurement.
{"material": "Au(001) on BaWO₄(001) (scheelite structure)", "family": "metal films on oxides and halides", "design": {"metal": "Au(001)", "substrate": "BaWO4(001)"}, "interface": "Au(001) on BaWO₄(001) (scheelite structure)", "metal_structure": "fcc", "model": "A clean film on a clean face, at 0 K. It is strained to a common cell with at least six of its atoms to a layer, and never to a smaller one or a multiple of that, even where the two lattices match, so it usually meets the face at many different sites. The work of adhesion is the work to part them, or twice the metal's surface energy if that is less. The contact angle follows from it by the Young–Dupré equation.", "method": "r²SCAN+rVV10 with PAW at 450 eV, in the DFT code. The learned potential PET-MAD searched for the face's reconstruction and the film's placing, and DFT relaxed the lowest that it found, with the ceramic's lower half held and the film's outer layers rigid. There is no dipole correction. Each material's crystal and surface energy, and an insulator's band edges, were calculated once beforehand, and aren't among this design's timed runs.", "check_against_measurements": {"summary": "The work of adhesion was compared with published wetting, mostly read at second hand (Harding 1970, Ogino 1973, Li 1992, Gladkikh 2015, and others). Nearly all is of liquid drops, whose works were divided by 0.78, the median ratio of the liquids' measured tensions to the calculated surface energies. On 46 pairs, changes were 0.73 J/m² off, against 0.84 for predicting none, but changes of substrate alone were no better than predicting none, and Fe, Co and Ni on silica came out about 1 J/m² too low. So the least change is supported only for a change of metal. A single contact angle, fitted to all pairs, does better, at 0.60. Pairs that reacted in the laboratory were left out, though some are allowed here, such as Ti on MgO. The angle was not scored, and the height and the barrier are unchecked. Three pairs that were found later, on Y₂O₃ and BaTiO₃, were missed by 0.4 to 0.6 J/m², and leave those figures nearly as they are. Only 16 of the listed crystals were compared, so the rest are unchecked, as are films of Sb, Bi and compounds.", "properties": {"work of adhesion": {"bar": "missed, with an error in a change of 0.73 J/m² where at most 0.45 was allowed, and 73% of signs right where 80% were needed", "least_change_taken_as_resolved": "0.8 J/m²"}}, "failed": {"a work of adhesion's change between two substrates": "an error in a change of 0.68 J/m², against a bar of 0.45 and 0.60 for predicting no change"}}, "warnings": ["There is no Hubbard U, and no spin unless the metal is a magnet, so electrons that pass to the oxide's cations are poorly described."], "caution": "Some of these results are doubtful; see the notes after them.", "work_of_adhesion_J_per_m2": 0.51, "work_to_part_J_per_m2": 0.51, "work_to_part_before_sides_relax_J_per_m2": 0.57, "work_to_part_by_PET_MAD_J_per_m2": 0.21, "given_back_as_sides_relax_J_per_m2": {"film": 0.04, "ceramic": 0.02}, "contact_angle_degrees": 129, "metal_surface_energy_J_per_m2": 1.39, "ceramic_surface_energy_mean_of_both_faces_J_per_m2": 0.58, "first_layer_above_highest_ceramic_atom_angstrom": 2.45, "first_layer_to_nearest_ceramic_atom": {"Au–O": {"least_angstrom": 2.38, "mean_angstrom": 3.02, "film_atoms": 15, "film_atoms_near_the_least": 4, "near_means_within_angstrom": 0.35}, "Au–Ba": {"least_angstrom": 3.5, "mean_angstrom": 3.97, "film_atoms": 15, "film_atoms_near_the_least": 6, "near_means_within_angstrom": 0.35}, "Au–W": {"least_angstrom": 3.64, "mean_angstrom": 4.21, "film_atoms": 15, "film_atoms_near_the_least": 5, "near_means_within_angstrom": 0.35}}, "in_the_top_angstrom_of_a_cell_of_the_bare_face": "2 O and 1 Ba", "area_angstrom2": 126.1, "film_principal_strains": [0.0667, -0.0624], "angle_as_laid_between_film_shortest_in_plane_bond_and_face_shortest_repeat_degrees": 14.0, "k_mesh": [3, 2, 1], "electron_barrier_with_HSE06_edges_eV": 2.76, "ceramic_HSE06_gap_on_its_mesh_eV": 6.33, "barrier_range_over_the_middle_atoms_eV": 0.2, "barrier_definition": "The bulk's HSE06 conduction edge, lined up on the electrostatic potential at the slab's middle atoms, less the slab's r²SCAN+rVV10 Fermi level. The range is the span of those atoms' line-ups. That span is between single sites of a thin, relaxed slab, and isn't the mean's error. In 173 test designs the innermost atoms alone moved the mean by at most about 0.25 eV.", "bulk_HSE06_and_r2SCAN_edges_seconds_on_16_CPUs": 168, "crystals": ["BaWO₄ is indexed in I41/a, with a = 5.615 Å, c = 12.570 Å, as DFT relaxed it. It started from the Materials Project's entry mp-19048, which PET-MAD relaxed first."], "structure_relaxed_by_PET_MAD": {"cell_angstrom": [[-11.23, 0.0, 0.0], [-5.615, -11.23, 0.0], [0.0, 0.0, 31.111]], "elements": ["O", "O", "O", "O", "O", "O", "O", "O", "Ba", "Ba", "Ba", "Ba", "W", "W", "W", "W", "O", "O", "O", "O", "O", "O", "O", "O", "O", "O", "O", "O", "O", "O", "O", "O", "Ba", "Ba", "Ba", "Ba", "W", "W", "W", "W", "O", "O", "O", "O", "O", "O", "O", "O", "O", "O", "O", "O", "O", "O", "O", "O", "Ba", "Ba", "Ba", "Ba", "W", "W", "W", "W", "O", "O", "O", "O", "O", "O", "O", "O", "O", "O", "O", "O", "O", "O", "O", "O", "Ba", "Ba", "Ba", "Ba", "W", "W", "W", "W", "O", "O", "O", "O", "O", "O", "O", "O", "Au", "Au", "Au", "Au", "Au", "Au", "Au", "Au", "Au", "Au", "Au", "Au", "Au", "Au", "Au", "Au", "Au", "Au", "Au", "Au", "Au", "Au", "Au", "Au", "Au", "Au", "Au", "Au", "Au", "Au", "Au", "Au", "Au", "Au", "Au", "Au", "Au", "Au", "Au", "Au", "Au", "Au", "Au", "Au", "Au", "Au", "Au", "Au", "Au", "Au", "Au", "Au", "Au", "Au", "Au", "Au", "Au", "Au", "Au", "Au"], "positions_angstrom": [[-6.413, -4.006, 5.5], [-12.028, -4.006, 5.5], [-6.413, -9.62, 5.5], [-12.028, -9.62, 5.5], [-10.434, -1.598, 5.501], [-4.819, -1.598, 5.501], [-10.434, -7.213, 5.501], [-4.819, -7.213, 5.501], [-8.418, -5.615, 6.404], [-14.033, -5.615, 6.404], [-2.804, -0.0, 6.404], [-8.418, -0.0, 6.404], [-11.227, -2.805, 6.517], [-5.612, -2.805, 6.517], [-11.227, -8.419, 6.517], [-5.612, -8.419, 6.517], [-6.909, -1.979, 7.463], [-1.294, -1.979, 7.463], [-6.909, -7.593, 7.463], [-12.524, -7.593, 7.463], [-9.925, -3.633, 7.453], [-4.311, -3.633, 7.453], [-9.925, -9.248, 7.453], [-15.54, -9.248, 7.453], [-6.904, -4.873, 8.534], [-12.518, -4.873, 8.534], [-6.904, -10.488, 8.534], [-12.518, -10.488, 8.534], [-9.934, -0.74, 8.536], [-4.32, -0.74, 8.536], [-9.934, -6.354, 8.536], [-4.32, -6.354, 8.536], [-8.422, -2.808, 9.549], [-2.807, -2.808, 9.549], [-8.422, -8.423, 9.549], [-14.036, -8.423, 9.549], [-11.228, -5.615, 9.524], [-5.613, -5.615, 9.524], [-5.613, -0.0, 9.524], [-11.228, -0.0, 9.524], [-10.511, -4.324, 10.527], [-4.896, -4.324, 10.527], [-10.511, -9.938, 10.527], [-16.126, -9.938, 10.527], [-6.333, -1.291, 10.527], [-0.719, -1.291, 10.527], [-6.333, -6.906, 10.527], [-11.948, -6.906, 10.527], [-9.142, -1.272, 11.77], [-3.494, -1.296, 11.781], [-9.138, -6.887, 11.769], [-3.5, -6.918, 11.778], [-7.718, -4.319, 11.777], [-13.327, -4.348, 11.77], [-7.71, -9.946, 11.778], [-13.329, -9.955, 11.788], [-11.243, -2.826, 12.675], [-5.596, -2.808, 12.689], [-11.222, -8.434, 12.689], [-5.597, -8.433, 12.687], [-8.417, -5.612, 12.78], [-14.022, -5.633, 12.784], [-2.789, -0.008, 12.785], [-8.422, -0.009, 12.797], [-9.705, -4.891, 13.795], [-4.091, -4.886, 13.764], [-9.703, -10.516, 13.781], [-15.315, -10.478, 13.798], [-7.121, -0.763, 13.774], [-1.5, -0.744, 13.783], [-7.122, -6.375, 13.752], [-12.727, -6.362, 13.782], [-9.741, -1.998, 14.745], [-4.121, -2.089, 14.913], [-9.761, -7.724, 14.893], [-4.088, -7.649, 14.854], [-7.126, -3.617, 14.802], [-12.688, -3.595, 14.876], [-7.074, -9.203, 14.843], [-12.687, -9.226, 14.848], [-11.21, -5.664, 15.97], [-5.608, -5.622, 15.885], [-11.178, -11.253, 15.933], [-16.864, -11.25, 15.941], [-8.449, -2.797, 15.689], [-2.792, -2.874, 15.829], [-8.392, -8.449, 15.793], [-14.004, -8.444, 15.776], [-7.72, -1.529, 16.712], [-2.067, -1.637, 16.896], [-7.675, -7.157, 16.771], [-13.254, -7.228, 16.813], [-9.235, -3.985, 16.738], [-3.496, -4.167, 16.807], [-9.041, -9.72, 16.859], [-14.744, -9.701, 16.815], [-9.889, -3.949, 19.399], [-7.029, -4.119, 19.12], [-4.91, -2.258, 19.374], [-2.098, -1.675, 19.354], [-10.544, -0.99, 19.413], [-12.02, -7.749, 19.387], [-9.341, -6.883, 19.396], [-6.521, -6.803, 19.231], [-4.212, -5.198, 19.445], [-12.629, -4.734, 19.422], [-7.733, -1.455, 19.084], [-11.325, -10.629, 19.426], [-8.558, -9.908, 19.36], [-5.763, -9.482, 19.35], [-14.129, -9.944, 19.078], [-11.684, -2.84, 21.414], [-9.031, -2.188, 21.49], [-6.477, -1.292, 21.544], [-3.852, -0.536, 21.401], [-1.22, 0.103, 21.439], [-13.649, -6.525, 21.378], [-10.986, -5.84, 21.456], [-8.309, -5.194, 21.466], [-5.721, -4.329, 21.586], [-3.108, -3.474, 21.416], [-15.428, -10.378, 21.531], [-12.889, -9.462, 21.494], [-10.226, -8.804, 21.431], [-7.574, -8.172, 21.461], [-4.915, -7.456, 21.381], [-10.024, -3.968, 23.561], [-7.404, -3.219, 23.561], [-4.784, -2.471, 23.561], [-2.164, -1.722, 23.561], [-10.773, -0.973, 23.561], [-11.896, -7.711, 23.561], [-9.276, -6.962, 23.561], [-6.656, -6.214, 23.561], [-4.035, -5.465, 23.561], [-12.645, -4.716, 23.561], [-8.153, -0.225, 23.561], [-11.147, -10.706, 23.561], [-8.527, -9.957, 23.561], [-5.907, -9.208, 23.561], [-14.516, -8.46, 23.561], [-11.709, -2.845, 25.611], [-9.089, -2.096, 25.611], [-6.468, -1.348, 25.611], [-3.848, -0.599, 25.611], [-1.228, 0.15, 25.611], [-13.58, -6.588, 25.611], [-10.96, -5.839, 25.611], [-8.34, -5.091, 25.611], [-5.72, -4.342, 25.611], [-3.1, -3.594, 25.611], [-15.452, -10.331, 25.611], [-12.832, -9.583, 25.611], [-10.212, -8.834, 25.611], [-7.592, -8.085, 25.611], [-4.971, -7.337, 25.611]]}, "structure_relaxed_by_DFT": {"cell_angstrom": [[-11.23, 0.0, 0.0], [-5.615, -11.23, 0.0], [0.0, 0.0, 31.111]], "elements": ["O", "O", "O", "O", "O", "O", "O", "O", "Ba", "Ba", "Ba", "Ba", "W", "W", "W", "W", "O", "O", "O", "O", "O", "O", "O", "O", "O", "O", "O", "O", "O", "O", "O", "O", "Ba", "Ba", "Ba", "Ba", "W", "W", "W", "W", "O", "O", "O", "O", "O", "O", "O", "O", "O", "O", "O", "O", "O", "O", "O", "O", "Ba", "Ba", "Ba", "Ba", "W", "W", "W", "W", "O", "O", "O", "O", "O", "O", "O", "O", "O", "O", "O", "O", "O", "O", "O", "O", "Ba", "Ba", "Ba", "Ba", "W", "W", "W", "W", "O", "O", "O", "O", "O", "O", "O", "O", "Au", "Au", "Au", "Au", "Au", "Au", "Au", "Au", "Au", "Au", "Au", "Au", "Au", "Au", "Au", "Au", "Au", "Au", "Au", "Au", "Au", "Au", "Au", "Au", "Au", "Au", "Au", "Au", "Au", "Au", "Au", "Au", "Au", "Au", "Au", "Au", "Au", "Au", "Au", "Au", "Au", "Au", "Au", "Au", "Au", "Au", "Au", "Au", "Au", "Au", "Au", "Au", "Au", "Au", "Au", "Au", "Au", "Au", "Au", "Au"], "positions_angstrom": [[-6.413, -4.006, 5.5], [-12.028, -4.006, 5.5], [-6.413, -9.62, 5.5], [-12.028, -9.62, 5.5], [-10.434, -1.598, 5.501], [-4.819, -1.598, 5.501], [-10.434, -7.213, 5.501], [-4.819, -7.213, 5.501], [-8.418, -5.615, 6.404], [-14.033, -5.615, 6.404], [-2.804, -0.0, 6.404], [-8.418, -0.0, 6.404], [-11.227, -2.805, 6.517], [-5.612, -2.805, 6.517], [-11.227, -8.419, 6.517], [-5.612, -8.419, 6.517], [-6.909, -1.979, 7.463], [-1.294, -1.979, 7.463], [-6.909, -7.593, 7.463], [-12.524, -7.593, 7.463], [-9.925, -3.633, 7.453], [-4.311, -3.633, 7.453], [-9.925, -9.248, 7.453], [-15.54, -9.248, 7.453], [-6.904, -4.873, 8.534], [-12.518, -4.873, 8.534], [-6.904, -10.488, 8.534], [-12.518, -10.488, 8.534], [-9.934, -0.74, 8.536], [-4.32, -0.74, 8.536], [-9.934, -6.354, 8.536], [-4.32, -6.354, 8.536], [-8.422, -2.808, 9.549], [-2.807, -2.808, 9.549], [-8.422, -8.423, 9.549], [-14.036, -8.423, 9.549], [-11.228, -5.615, 9.524], [-5.613, -5.615, 9.524], [-5.613, -0.0, 9.524], [-11.228, -0.0, 9.524], [-10.511, -4.324, 10.527], [-4.896, -4.324, 10.527], [-10.511, -9.938, 10.527], [-16.126, -9.938, 10.527], [-6.333, -1.291, 10.527], [-0.719, -1.291, 10.527], [-6.333, -6.906, 10.527], [-11.948, -6.906, 10.527], [-9.148, -1.255, 11.742], [-3.5, -1.285, 11.759], [-9.137, -6.88, 11.742], [-3.511, -6.902, 11.75], [-7.704, -4.331, 11.745], [-13.32, -4.36, 11.734], [-7.704, -9.954, 11.749], [-13.322, -9.964, 11.756], [-11.246, -2.818, 12.66], [-5.599, -2.803, 12.688], [-11.222, -8.427, 12.679], [-5.601, -8.42, 12.684], [-8.417, -5.609, 12.761], [-14.028, -5.626, 12.767], [-2.791, -0.003, 12.772], [-8.425, -0.002, 12.78], [-9.706, -4.87, 13.762], [-4.089, -4.863, 13.743], [-9.702, -10.499, 13.763], [-15.313, -10.453, 13.774], [-7.124, -0.762, 13.752], [-1.503, -0.746, 13.767], [-7.129, -6.369, 13.743], [-12.733, -6.368, 13.759], [-9.733, -1.957, 14.662], [-4.113, -2.048, 14.862], [-9.753, -7.674, 14.816], [-4.083, -7.595, 14.79], [-7.129, -3.61, 14.777], [-12.698, -3.609, 14.797], [-7.084, -9.216, 14.79], [-12.704, -9.232, 14.786], [-11.214, -5.636, 15.945], [-5.61, -5.588, 15.905], [-11.187, -11.225, 15.922], [-16.852, -11.229, 15.934], [-8.46, -2.76, 15.636], [-2.781, -2.856, 15.763], [-8.398, -8.425, 15.728], [-14.007, -8.414, 15.712], [-7.743, -1.48, 16.646], [-2.022, -1.646, 16.828], [-7.671, -7.152, 16.712], [-13.239, -7.221, 16.759], [-9.28, -3.913, 16.692], [-3.49, -4.131, 16.752], [-9.081, -9.667, 16.798], [-14.778, -9.644, 16.75], [-9.942, -3.992, 19.357], [-7.088, -4.036, 19.06], [-4.911, -2.308, 19.318], [-2.134, -1.638, 19.329], [-10.593, -0.953, 19.372], [-12.021, -7.806, 19.33], [-9.359, -6.937, 19.358], [-6.556, -6.699, 19.209], [-4.169, -5.287, 19.413], [-12.644, -4.755, 19.392], [-7.794, -1.391, 19.03], [-11.328, -10.671, 19.371], [-8.564, -9.939, 19.329], [-5.787, -9.399, 19.331], [-14.165, -9.887, 19.038], [-11.696, -2.839, 21.336], [-9.052, -2.198, 21.387], [-6.478, -1.332, 21.459], [-3.864, -0.566, 21.334], [-1.234, 0.114, 21.375], [-13.627, -6.591, 21.324], [-10.984, -5.86, 21.387], [-8.317, -5.185, 21.378], [-5.723, -4.331, 21.483], [-3.108, -3.502, 21.337], [-15.445, -10.367, 21.458], [-12.871, -9.51, 21.42], [-10.225, -8.832, 21.37], [-7.586, -8.155, 21.371], [-4.925, -7.448, 21.315], [-10.027, -3.975, 23.426], [-7.406, -3.227, 23.426], [-4.786, -2.478, 23.426], [-2.166, -1.729, 23.426], [-10.775, -0.981, 23.426], [-11.898, -7.718, 23.426], [-9.278, -6.97, 23.426], [-6.658, -6.221, 23.426], [-4.038, -5.472, 23.426], [-12.647, -4.724, 23.426], [-8.155, -0.232, 23.426], [-11.15, -10.713, 23.426], [-8.53, -9.964, 23.426], [-5.909, -9.216, 23.426], [-14.519, -8.467, 23.426], [-11.711, -2.852, 25.477], [-9.091, -2.104, 25.477], [-6.471, -1.355, 25.477], [-3.851, -0.606, 25.477], [-1.23, 0.142, 25.477], [-13.583, -6.595, 25.477], [-10.963, -5.847, 25.477], [-8.342, -5.098, 25.477], [-5.722, -4.35, 25.477], [-3.102, -3.601, 25.477], [-15.454, -10.339, 25.477], [-12.834, -9.59, 25.477], [-10.214, -8.841, 25.477], [-7.594, -8.093, 25.477], [-4.974, -7.344, 25.477]]}, "notes_on_the_results": {"warnings": ["The first layer's atoms have moved sideways against one another by 0.5 Å in rms, so that layer has turned or rearranged under the rest of the film, and the results are for that structure. In PET-MAD this placing takes 0.21 J/m² to part, against a median of 0.17 for all 16."]}, "run_times": ["search of a film's placings with PET-MAD (156 atoms): 241 s on 16 vCPUs (Intel Xeon).", "r²SCAN+rVV10 relaxation of a slab, 5 runs (60 to 156 atoms): 103 to 680 s each on 16 vCPUs (AMD EPYC).", "r²SCAN+rVV10 levels of a slab (156 atoms): 225 s on 16 vCPUs (AMD EPYC)."]}